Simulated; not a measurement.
{"formula": "Y3RuB7", "space_group": "Cmcm", "property": "optical response and colour of a metal", "method": {"name": "r²SCAN", "program": "dft", "known_error": "In our tests on 21 metals, its reflectance near 633 nm missed the measured one by 4 percentage points in the median, but by 19 to 28 in copper, TiN and AuAl₂, and in an earlier test by 38 in VN."}, "notes": ["The spectrum is that of independent particles, without local fields or spin–orbit coupling. The free electrons' damping isn't calculated, but taken as 0.1 eV. The transitions between bands are smeared by 0.1 eV, and their lifetimes, which would smooth peaks and dips, are left out.", "A reflectance is a flat surface's at normal incidence, and the colour is that of its mirror reflection in daylight. They and ε are means over polarisations. The film is free-standing and has that mean ε, and the sunlight is AM1.5G. The sphere is far smaller than the wavelength, and a value for a range is a mean over photon energy.", "The lowest plasmon is taken as the first energy at which ε₁ rises through zero with an ε₂ under 2, or under 5 if that zero is sharp. The strongest peak of energy loss can lie far higher. Over 8 eV ε₁ often grazes zero, so the plasmon can be many eV wide, and another zero could have counted. Its energy hasn't been tested against measurement."], "structure": {"cell": {"a": 3.517, "b": 15.734, "c": 9.334}, "sites": [["Y", "4c", 0, 0.2442, 0.25], ["Y", "8f", 0, 0.1056, 0.5602], ["Ru", "4c", 0, 0.0542, 0.25], ["B", "4c", 0, 0.4578, 0.25], ["B", "8f", 0, 0.2726, 0.5353], ["B", "8f", 0, 0.3689, 0.6514], ["B", "8f", 0, 0.479, 0.5972]], "relaxed_in": "r²SCAN", "starting_structure": "a calculated one from the Alexandria database"}, "values": {"unscreened_plasma_energy_of_free_electrons_eV": 1.55, "polarisation_of_plasmon_and_onset": "none, as they are those of the mean ε", "lowest_plasmon_eV": 18.76, "interband_onset_eV": null, "reflectance_percent": {"450 nm": 41, "550 nm": 41, "633 nm": 41, "650 nm": 41}, "permittivity_at_633_nm": {"ε1": 9.9, "ε2": 12}, "interband_ε2": {"0.5 eV": 13, "0.75 eV": 24, "1 eV": 22, "1.25 eV": 13, "1.5 eV": 17, "2 eV": 12, "3 eV": 13, "5 eV": 8.8}, "colour_CIELAB": {"L*": 70, "a*": -1, "b*": 0, "C*": 1}, "sunlight_absorbed_by_an_opaque_piece_percent": 55, "daylight_through_a_10_nm_film_percent": 31, "width_of_hyperbolic_range_eV": 0.0, "absorption_of_a_small_sphere_in_water_um2_per_um3": {"400 to 700 nm": 11, "700 to 1350 nm": 4.8}, "mean_interband_ε2_from_800_to_2500_nm": 19}, "ground_state": {"method": "r²SCAN", "program": "dft", "energy_above_hull_meV_per_atom": 0, "magnetic_order": "none"}, "notes_on_the_results": {"notes": ["The free electrons' plasma energy is 1.55 eV (1.6 along a, 1.6 along b and 1.5 along c). The mean ε₁ first rises through zero at 0.26 eV, but with an ε₂ of 27 that is too damped to count as a plasmon. The lowest zero that is sharp, or has little loss, is the plasmon at 18.76 eV.", "Up to 8 eV, the mean ε₂ of the transitions between bands has local peaks of 28 at 0.9 eV, 18 at 1.6 eV and 15 at 2.5 eV. It is already over 1 at 0.3 eV, the lowest energy that is looked at, so no onset is given. A clear window, in which it stays under 1 just above the plasmon, is looked for only where the plasmon lies under 5 eV.", "At 633 nm, depending on the polarisation, it reflects 43% along a, 42% along b and 37% along c, a contrast of 6 points.", "The absorption of a small sphere of it in water has no strong, clear peak between 0.5 and 5 eV, but rises to 43 μm² per μm³ by 5 eV. The sphere's plasmon needs ε₁ near −3.5 and a small ε₂.", "From 4.98 eV to 8 eV, the highest that is looked at, ε₁ is negative for one polarisation and positive for another. But to count as hyperbolic it has to be larger in size than ε₂ in both, and no such range is 0.05 eV wide. Within that stretch it comes nearest at 7.99 eV, where ε is −1.2 + 6.2i along a, 0.60 + 7.6i along b and 1.6 + 7.0i along c."]}, "run_times": {"this_property": ["r²SCAN single point with independent-particle optics (22 atoms, 240 k-points, 120-point k-mesh for the optics, 196 bands, k·p interpolation between the k-points): 52 s on 16 vCPUs (AMD EPYC)."]}}